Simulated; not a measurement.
{"formula": "Sr2SiO4", "space_group": "P2_1/c", "property": "point defect", "of": {"defect": "La on Sr's site", "site": ["Sr", "4e", 0.3135, 0.1579, 0.0767]}, "method": {"name": "r²SCAN supercell at one k-point, searched from several starting structures in PBEsol, corrected for its size, and set against HSE06's band edges, with the energies of the states that are stable or nearly so from a larger supercell of 252 atoms", "program": "VASP 6.6.1, with our DFT code for the band edges and the permittivity, and pydefect 0.10.1 for the correction", "known_error": "Twenty donors' levels were 0.15 eV from measured ones on average, but the seven deeper than 0.1 eV were 0.4 off and the worst 1.4; formation energies were 0.5 eV off for Schottky and Frenkel pairs, nearly all in halides, and a like calculation of neutral oxygen vacancies was 0.8 eV off; those tests had no larger supercell."}, "notes": ["Where La has a partly filled d or f shell, its levels are less sure, since r²SCAN misplaces such a shell.", "Only the nearest neighbours are listed, so longer bonds may be left out. An element's sites are numbered in the order in which the structure lists them. HSE06 often makes so wide a gap too narrow, by a few tenths of an eV or, in the widest, by over 2 eV, so levels may lie further from one edge or both than is given, and one just inside the true gap may be missed. The edges' error also passes into the formation energies of charged states, and of those with a shallow or localised carrier.", "The remaining notes are on the crystal's structure and ground state.", "The gap in r²SCAN is typically 20 to 30% too narrow, by our tests."], "caution": "Some of these results are doubtful; see the notes after them.", "values": {"host_band_gap_eV": 6.34, "stable_charges": [1, 0], "further_charges_may_be_stable": true, "transition_levels": [{"charges": "+1/0", "above_valence_band_eV": null, "below_conduction_band_eV": null}], "formation_energy_with_fermi_level_at_valence_band_top_eV": {"+1": -3.81, "0": null}, "formation_energy_with_fermi_level_in_mid_gap_eV": -0.64, "growth_for_these_energies": {"favours_the_defect": "most", "chemical_potentials_from_elements_at_0_K_eV": {"La": -1.5, "Sr": -1.1}, "in_equilibrium_with": ["solid La₂O₃ from the Materials Project", "solid La₆Si₁₁ (structure by analogy)", "solid SrLa₄Si₃O₁₃ from the Materials Project"]}, "unpaired_electrons": {"+1": 0, "0": 1}}, "structure": {"cell": {"a": 5.672, "b": 7.089, "c": 11.007, "beta": 117.84}, "sites": [["Sr", "4e", 0.0296, 0.0004, 0.3026], ["Sr", "4e", 0.3135, 0.1579, 0.0767], ["Si", "4e", 0.3394, 0.7212, 0.0812], ["O", "4e", 0.155, 0.6773, 0.6411], ["O", "4e", 0.2428, 0.6817, 0.4291], ["O", "4e", 0.2908, 0.0042, 0.5699], ["O", "4e", 0.3459, 0.2307, 0.8222]], "relaxed_in": "r²SCAN", "starting_structure": "a calculated one from the Materials Project"}, "ground_state": {"method": "r²SCAN", "program": "our DFT code", "energy_above_hull_meV_per_atom": 0, "magnetic_order": "none"}, "notes_on_the_results": {"notes": ["Charges from +1 to −1 were calculated, in a supercell of 112 atoms whose images lie 12.1 Å apart. There, at one mean-value k-point, away from Γ, VASP relaxed 42 defect structures with PBEsol, and then, with r²SCAN, the best at each charge that the defect held. A relaxation stops, often at its first step in the second functional, once it is predicted to gain under 4 meV more in the first or 8 meV in the second, and that gain is counted. One that runs out of steps may have up to 50 meV left. The size correction (after Kumagai and Oba) uses a static permittivity of 9.8 to 14.8 by axis. Each of two sites of Sr had its own search through the charges. The numbers here are for the site Sr2, on which the defect costs least in r²SCAN, to within 0.05 eV, at a charge of 0.", "Aligned by the mean electrostatic potential, HSE06's valence-band top lies 0.79 eV below r²SCAN's, and its conduction-band bottom 0.13 eV above r²SCAN's, whose gap is 5.41 eV with the supercell's settings. Unless it is said below, a deep level stays put while those edges move, so its depth changes by that edge's shift.", "With r²SCAN, VASP also relaxed the states that are stable or nearly so in a larger supercell, of 252 atoms whose images lie 15.3 Å apart, and corrected them likewise. That changed their energies by 0.00 eV at +1 and −0.01 eV at 0 with the electron trapped. The results include those changes, while the structures, the relaxation that follows a capture and any other state's energy are the first cell's. Counting from the valence-band top, the first cell alone gave (+1/0) at 4.38 eV. Not all of that is settled.", "It isn't known whether the defect can turn negative.", "At a charge of +1, it has 6 O at 2.32 to 2.78 Å, where Sr had 6 O at 2.40 to 2.83 Å. At a charge of 0 the defect has the localised electron. 99% of its orbital is on one La. The La's 10 bonds to O, of 2.32 to 3.38 Å, change by between −0.09 and +0.27 Å.", "The following capture's numbers are only for information, and aren't settled, since the energy of one of its two charges isn't. At a charge of 0 the defect can capture a hole from the valence-band top, which frees 4.37 eV. The atoms then move, by 3.3 amu^½ Å in mass-weighted distance, and give 1.23 eV to phonons, so the emission peaks at 3.14 eV. Of that relaxation, 0.43 eV is the correction for the cell's size, mostly for the ions' polarisation beyond it. The motion and its forces are only those within the cell. By the forces that set off that motion, the phonons' mean energy is 56 meV, and so the Huang–Rhys factor is 22. That makes the band 0.62 eV wide at half its height in the cold, and 0.69 eV at 300 K. The two states' parabolas cross 2.0 eV up, which is the classical barrier to capture without light. Any error in HSE06's gap passes into these energies.", "The levels on the other site are only for information, and are from r²SCAN's energies in the first supercell, counted from HSE06's valence-band top. On Sr1 it costs 0.32 eV less in mid-gap, and has (+1/0) at 4.88 eV.", "At a charge of 0 the electron settles on La, whose empty 4f levels r²SCAN puts too low, so that charge's energy and levels aren't settled.", "These numbers aren't settled, and are only for information. With the Fermi level at the valence-band top, the formation energy came out at 0.56 eV at a charge of 0. A localised carrier's energy is from an orbital of the distorted cell without it, and moves with its band edge from r²SCAN to HSE06. Counted from the valence-band top, the runs put the level (+1/0) at 4.37 eV.", "With the Fermi level at the valence-band top, the formation energy is 8.43 eV at a charge of −1. By these runs that charge is never stable, and in a larger cell the defect may not keep it.", "O₂ is taken as no richer than at 1000 K and 1 bar, and all else is at 0 K. With the Fermi level less than 3.81 eV above the valence-band top its energy is below zero, so it would form until it had pushed the Fermi level back."]}, "run_times": {"this_property": ["Our DFT code, r²SCAN single point (28 atoms, 24 k-points): 17 s on 4 vCPUs (AMD EPYC).", "Our DFT code, HSE06 single point with band energies (28 atoms, 18 k-points, bands at 6 k-points): 2.5 min on 16 vCPUs (AMD EPYC).", "Our DFT code, r²SCAN single point with band energies (28 atoms, 48 k-points, bands at 4 k-points): 12 s on 16 vCPUs (AMD EPYC).", "Our DFT code, r²SCAN DFPT Γ-point phonons, permittivity and Born charges with their ground state (28 atoms, 24 k-points, further k-points of its own for the field's response): 69 s on 16 vCPUs (AMD EPYC).", "pydefect, finite-size charge corrections, 55 runs: 2 to 4 s each on 4 vCPUs, summing to 2.2 min.", "Its runs, timed or not, include those on the perfect crystal, and any on an element, but not those behind its hull of competing phases."]}}